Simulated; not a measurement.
{"formula": "TaRh4Zn3", "space_group": "P4/mmm", "property": "Bader charges", "method": {"name": "r²SCAN, with Bader's analysis of the density", "program": "our DFT code", "known_error": "In our tests on over 100 crystals, our DFT code's and VASP's mean charges of an element differed by 0.01 e in the median, and by about 0.3 e at most, in perchlorates, where our DFT code's match a calculation with all the electrons."}, "notes": ["A Bader charge is not an oxidation state: in a salt it's usually smaller, and in an alloy it also counts how the atoms share the space.", "Our own script averages the atoms' charges, and gives any maximum of the density on a bond between two like atoms of a non-metal or metalloid to those atoms.", "Electrons between the atoms, as in an electride, count as an atom's unless the density has a maximum there.", "The values leave out spin–orbit coupling."], "structure": {"cell": {"a": 4.27, "c": 6.087}, "sites": [["Ta", "1a", 0, 0, 0], ["Rh", "4i", 0, 0.5, 0.2531], ["Zn", "1b", 0, 0, 0.5], ["Zn", "1c", 0.5, 0.5, 0], ["Zn", "1d", 0.5, 0.5, 0.5]], "relaxed_in": "r²SCAN", "starting_structure": "a calculated one from the Alexandria database"}, "values": {"mean_charges_e": {"Ta": 1.57, "Rh": -0.7, "Zn": 0.41}, "mean_basin_volumes_Å3": {"Ta": 12.2, "Rh": 16.6, "Zn": 10.8}}, "ground_state": {"method": "r²SCAN", "program": "our DFT code", "energy_above_hull_meV_per_atom": 0, "magnetic_order": "none"}, "run_times": {"this_property": ["Our DFT code, r²SCAN single point with Bader charges (8 atoms, 768 k-points): 21 s on 4 vCPUs (AMD EPYC)."]}}